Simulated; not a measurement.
{"formula": "PdN2F2", "space_group": "C2/m", "property": "electric field gradients and quadrupole couplings", "method": {"name": "r²SCAN+rVV10", "program": "dft", "known_error": "In our tests on 74 crystals, 83 quadrupole couplings of various elements lay typically 10% from the measured ones, and within 25% four times in five, though small ones can be far off."}, "notes": ["The gradients are for atoms at rest. Vzz is the tensor's principal value of largest size. A coupling is the size of eQVzz/h, for the isotope's tabulated quadrupole moment Q (Stone, IAEA, INDC(NDS)-0833, 2021)."], "caution": "The crystal's structure or ground state is in some doubt; see the notes after the results.", "values": {"sites": {"Pd": {"Vzz_1e21_V_per_m2": null}, "N": {"Vzz_1e21_V_per_m2": -11.4, "asymmetry": 0.01, "Vzz_axis": "towards a neighbouring N", "isotope": "14N", "quadrupole_coupling_size_MHz": 5.62, "highest_NQR_line_MHz": 4.22}, "F": {"Vzz_1e21_V_per_m2": -14.4, "asymmetry": 0.5}}}, "structure": {"cell": {"a": 7.468, "b": 3.037, "c": 6.966, "beta": 90.06}, "sites": [["Pd", "2a", 0, 0, 0], ["N", "4i", 0.0574, 0, 0.4513], ["F", "4i", 0.3711, 0, 0.1271]], "relaxed_in": "r²SCAN+rVV10", "starting_structure": "a calculated one from the Alexandria database"}, "ground_state": {"method": "r²SCAN+rVV10", "program": "dft", "energy_above_hull_meV_per_atom": 128, "magnetic_order": "none"}, "notes_on_the_results": {"notes": ["In 10²¹ V/m², Vzz comes out as −38.3 (asymmetry 0.18) at Pd. That isn't given as a value, since it's what is left of large parts that cancel, on which our codes have disagreed.", "By Löwdin's projections, N's p orbital along the axis of Vzz holds 1.35 electrons, and the two across it 0.99 each on average. These counts move charge from anions to cations, so they compare only between sites with like neighbours, and to about 0.03 electron. In our tests such counts followed large changes of a gradient, but not always those of about 10%.", "The remaining notes are on the crystal's structure and ground state.", "The crystal's relaxation began in space group P-1 with 5 atoms in the primitive cell, and ended within 0.03 Å of the higher symmetry of space group C2/m.", "In our tests on compounds of Rh, Ir, Pd, Pt or Au with oxygen or a halogen, so narrow a gap in r²SCAN+rVV10 was typically 45 to 65% narrower than HSE06's, which may itself be too wide."]}, "run_times": {"this_property": ["r²SCAN+rVV10 single point with electric field gradients (5 atoms, 540 k-points): 16 s on 4 vCPUs (AMD EPYC).", "r²SCAN+rVV10 single point (5 atoms, 540 k-points): 21 s on 4 vCPUs (AMD EPYC).", "Together these used 2.5 vCPU-minutes."]}}